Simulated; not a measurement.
{"formula": "TiO2", "space_group": "P4_2/mnm", "property": "the electronic and static permittivities, Born charges and optical vibrations at Γ", "method": {"name": "the dielectric response, starting from the crystal as relaxed in HSE06", "program": "our DFT code", "run_in": "HSE06", "as_run": ["Our DFT code calculated the response to a field and the vibrations at Γ by perturbation theory in HSE06, for the relaxed crystal."], "by_quantity": ["birefringence: HSE06, of the electrons alone, at long wavelengths; in size", "refractive index: HSE06, of the electrons alone, at long wavelengths"], "in_general": "Perturbation theory gives the electronic permittivity and, except in most magnets, the Born charges. Where it can't take the ground state's functional, another stands in. Harmonic vibrations give the ions' part. Against measurements, r²SCAN's electronic permittivity was typically 5% off (HSE06's 2%), at worst 31% high or 66% low, and the top frequency 3%. Across 120 crystals, r²SCAN's static permittivity was typically 4% off below 20, and 21% above. Our DFT code gives the electrons' response and force constants. A repeat uses VASP. Our own scripts take slopes where runs give only forces or Berry phases, impose symmetry and sum rules, find the modes, and apply Gonze and Lee's formulas."}, "notes": ["Our DFT code calculated the response to a field and the vibrations at Γ by perturbation theory in HSE06, for the relaxed crystal."], "caution": "Some of these results are doubtful; see the notes after them.", "values": {"electronic_permittivity": 6.01, "static_permittivity": null, "refractive_index": 2.453, "birefringence": 0.215, "lowest_optical_vibration_at_Γ_in_cm⁻¹": 74, "highest_vibration_at_Γ_without_the_longitudinal_shift_in_cm⁻¹": 829, "highest_vibration_at_Γ_with_the_longitudinal_shift_in_cm⁻¹": 829}, "structure": {"cell": {"a": 4.581, "c": 2.944}, "sites": [["Ti", "2a", 0, 0, 0], ["O", "4f", 0.3053, 0.3053, 0]], "relaxed_in": "HSE06", "starting_structure": "a measured one from the Crystallography Open Database"}, "notes_on_the_results": {"notes": ["Electronic permittivity ε∞, with the ions held: 5.66 in the plane of a and b and 6.73 along c, with a mean of 6.01. Well below the gap and above the vibrations, the mean gives a refractive index of 2.453, and the birefringence is 0.215, with the higher index for a field along c.", "Born charges in e, as means over directions: Ti +6.36 (principal values +5.04, +6.80 and +7.24), O −3.18 (principal values −4.60, −3.62 and −1.32).", "The static permittivity is too unsure to count as a result. It rests on a polar vibration so soft, at 86 cm⁻¹, that a small error in the forces would change it by more than a fifth. As calculated, the static permittivity would be 377 in the plane of a and b and 590 along c, with a mean of 448. The polar vibrations' mean frequency, weighted by what each adds and taken over inverse squares, is only roughly 88 cm⁻¹.", "Optical vibrations at Γ, without the longitudinal shift, in cm⁻¹: 74, 86*, 89* (×2), 158, 378* (×2), 394, 446, 460 (×2), 509* (×2), 605, 829. Those marked * are infrared-active. The lowest one's kinetic energy is 100% Ti, and the highest one's 100% O. With the field that a long polar wave brings, the polar vibrations reach 823 cm⁻¹ at most, so the highest frequency is still the 829 of one that isn't polar."], "on_the_method": {"caveats": ["The static permittivity is too unsure to count as a result. It rests on a polar vibration so soft, at 86 cm⁻¹, that a small error in the forces would change it by more than a fifth."]}}, "run_times": {"this_calculation": ["Our DFT code, HSE06 DFPT Γ-point phonons with their ground state (6 atoms, 250 k-points): 6.2 min on 16 vCPUs (Intel Xeon).", "Our DFT code, HSE06 single point (6 atoms, 72 k-points): 6 s on 16 vCPUs (Intel Xeon).", "Our DFT code, HSE06 DFPT permittivity and Born charges with their ground state (6 atoms, 72 k-points, 288-point k-mesh for the field's response in a reduced basis, 36-point k-mesh for the exact exchange in that response): 3.0 min on 16 vCPUs (Intel Xeon).", "Together these used 2.5 vCPU-hours."]}}